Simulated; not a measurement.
{"formula": "C16H24Mn2N2O10", "space_group": "P-1", "property": "altermagnetism and spin splitting", "method": {"name": "r²SCAN+rVV10", "program": "dft", "known_error": "Its classing of a given order agreed with a second analysis for all 137 antiferromagnets in our tests, so it is as sure as the calculated order and structure."}, "notes": ["The remaining notes are on the crystal's structure and ground state.", "Without a U, the gap in r²SCAN+rVV10 of a compound with moments on an open d shell can be several times too narrow.", "r²SCAN+rVV10 can choose the wrong magnetic order, or give one to a crystal that really has none."], "structure": {"cell": {"a": 6.412, "b": 7.955, "c": 10.248, "alpha": 100.66, "beta": 102.93, "gamma": 105.63}, "sites": [["N", "2i", 0.0508, 0.2819, 0.0418], ["H", "2i", 0.0184, 0.5108, 0.8386], ["H", "2i", 0.06, 0.4021, 0.3783], ["H", "2i", 0.051, 0.9889, 0.7633], ["H", "2i", 0.2553, 0.205, 0.83], ["H", "2i", 0.2442, 0.6479, 0.9893], ["H", "2i", 0.2454, 0.4579, 0.6912], ["H", "2i", 0.1829, 0.7308, 0.8404], ["H", "2i", 0.3431, 0.491, 0.1672], ["H", "2i", 0.2493, 0.0463, 0.9296], ["H", "2i", 0.2837, 0.2914, 0.225], ["H", "2i", 0.3958, 0.5508, 0.584], ["H", "2i", 0.3921, 0.2962, 0.0808], ["Mn", "2i", 0.3982, 0.9693, 0.3541], ["C", "2i", 0.0218, 0.8393, 0.0813], ["C", "2i", 0.039, 0.4165, 0.4821], ["C", "2i", 0.1091, 0.6483, 0.9035], ["C", "2i", 0.1431, 0.0961, 0.8579], ["C", "2i", 0.1479, 0.7505, 0.5205], ["C", "2i", 0.2598, 0.4342, 0.5859], ["C", "2i", 0.281, 0.3434, 0.1331], ["C", "2i", 0.3357, 0.2707, 0.5562], ["O", "2i", 0.1448, 0.7891, 0.4063], ["O", "2i", 0.2299, 0.896, 0.1452], ["O", "2i", 0.2876, 0.1842, 0.4309], ["O", "2i", 0.2976, 0.8351, 0.6342], ["O", "2i", 0.4496, 0.2341, 0.6578]], "relaxed_in": "r²SCAN+rVV10", "starting_structure": "a measured one from the Crystallography Open Database"}, "values": {"is_altermagnet": false, "largest_spin_moment_within_a_sphere_μB": 4.02}, "ground_state": {"method": "r²SCAN+rVV10", "program": "dft", "energy_above_hull_meV_per_atom": 122, "magnetic_order": "antiferromagnetic"}, "notes_on_the_results": {"notes": ["In the calculated order, spins are opposed in all of the Mn–Mn pairs at 2.87 Å. The real crystal's pattern can be another.", "It isn't an altermagnet, since an inversion takes one spin's atoms to the other's, which makes the two spins' bands the same at every k-point. None of the orders that were searched is one."]}}